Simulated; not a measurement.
{"formula": "Sr3Pd7Au2", "space_group": "R-3m", "property": "orbital make-up of the electronic states", "method": {"name": "r²SCAN, with Löwdin's projections of the states", "program": "our DFT code", "known_error": "In our tests on 61 crystals, our DFT code and VASP agreed within 0.05 eV on a centre and 1 point on a share nine times in ten, but another choice of orbitals often changes a share by 10 to 60% of itself, and typically moves a centre by 0.1 eV, or by 0.3 for an early metal's d and 0.7 for a metal's p."}, "notes": ["Our DFT code projects the states on free atoms' orbitals, made orthogonal by Löwdin's method, and our own script averages over energy, so counts and shares are approximate.", "A shell's centre is the mean energy of the middle 80% of its filled states, over all its element's atoms, and its marks are the means around their 10% and 90% points. Its count includes its share of the bonds, so a formally empty shell has one too.", "Energies are from the Fermi level, and states are counted down to −12 eV. A shell may have gaps between its marks, so its centre is a mean and needn't be a level. Weight in a distant band can pull a mark far out, and the centre too.", "Densities of states are of both spins, and are converged to about 5%, except beside narrow peaks and in dips. Those at the Fermi level are averaged over about 0.1 eV, so beside a steep edge they take in its tail.", "The rest of the states lies in shells that aren't named, such as most elements' outer s, or in no orbital, as between the atoms. Most metals' empty p shells aren't projected on, so their neighbours' counts and shares take in part of that weight.", "The empty d shell of Sr is projected on for the shares, and not for the counts.", "The d shell of Sr is wide enough to take in part of the neighbours' states, so its weight at the Fermi level can be too high.", "These states are calculated without spin–orbit coupling, which would split Au 5d."], "values": {"filled_shells": {"Pd 4d": {"electrons_per_atom": 9.5, "centre_eV": -2.39, "lower_mark_eV": -4.1, "upper_mark_eV": -1.0}, "Au 5d": {"electrons_per_atom": 9.8, "centre_eV": -4.24, "lower_mark_eV": -5.2, "upper_mark_eV": -2.1}}, "states_at_the_fermi_level_per_eV_per_atom": 0.43, "mean_states_per_eV_per_atom_in_ranges_from_the_fermi_level": {"−1.5 to 0 eV": 1.08, "−0.3 to 0 eV": 0.55, "0 to 0.3 eV": 0.29, "0 to 1.5 eV": 0.32}, "shares_at_the_fermi_level_percent": {"Pd 4d": 63, "Sr 4d": 9, "Au 5d": 3, "the rest": 25}, "states_at_the_fermi_level_per_eV_per_atom_of_its_element": {"Sr 4d": 0.15, "Pd 4d": 0.46, "Au 5d": 0.071}}, "structure": {"cell": {"a": 5.537, "c": 26.962}, "sites": [["Sr", "3a", 0, 0, 0], ["Sr", "6c", 0, 0, 0.1399], ["Pd", "3b", 0, 0, 0.5], ["Pd", "18h", 0.1662, 0.8338, 0.2493], ["Au", "6c", 0, 0, 0.3329]], "relaxed_in": "r²SCAN", "starting_structure": "a calculated one from the Alexandria database"}, "ground_state": {"method": "r²SCAN", "program": "our DFT code", "energy_above_hull_meV_per_atom": 0, "magnetic_order": "none"}, "notes_on_the_results": {"notes": ["Within 1.5 eV of the Fermi level the density of states, per eV and atom and averaged over about 0.1 eV, is highest (2.62) at the lower end of that range. Within 1.5 eV of the Fermi level it is lowest (0.21) at +0.30 eV."]}, "run_times": {"this_property": ["Our DFT code, r²SCAN single point with density of states, 2 runs (12 atoms, 8×8×8 k-mesh, 14×14×14 k-mesh for the density of states): 48 to 52 s each on 16 vCPUs (AMD EPYC).", "Of these, the runs added for the analysis of the shells (methods run: r²SCAN) used 14 vCPU-minutes.", "Of these, the runs added for the analysis of the Fermi level (methods run: r²SCAN) used 13 vCPU-minutes.", "A calculation may also rest on runs that weren't added for it."]}}